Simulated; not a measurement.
{"material": "amorphous SiO₂/largely crystalline HfO₂ with an oxide layer of 50% Ga and 50% Yb", "family": "dipole layers between amorphous silica and largely crystalline hafnia", "design": {"dopant": "Ga", "codopant": "Yb", "share": 50}, "added_cations_1e14_per_cm2": {"Ga": 3.63, "Yb": 3.63}, "method": "Learned potentials made this structure. NEP89 quenched the two films, and PET-MAD relaxed them, and then, with every mass set to 25 u, melted the middle of the stack at 5000 K, held it at 3200 K for 4.5 ps, cooled it to 1400 K in 9 ps and then to 100 K, and relaxed it. r²SCAN in VASP at 420 eV (PAW, Γ point, dipole correction) then relaxed it for up to 12 steps, towards 0.12 eV/Å. Atoms tagged 0 stayed where the potentials put them, and those tagged 2 moved as one body. A threshold shift is the vacuum step of a blank, which is the same stack with a layer of HfO₂, less this stack's. The learned potential is poor for open 4f shells, so it melted Lu in place of Yb, and only the DFT relaxation tells the two apart. There Yb is trivalent, with its 4f electrons held in the core, so their levels are left out of the gap. Our DFT code has no PAW file of Eu, Gd or Yb with 4f in the core, so VASP calculated these cells. The undoped ones are our DFT code's.", "check_against_measurements": "This method missed its check: for six elements, differences between mean shifts were 0.32 V off, where 0.25 was allowed and predicting no change gives 0.44. That supports a large change's direction, and not its size. The other quantities are unchecked. No measured shift was compared for Ga. No measured shift was compared for Yb.", "limits": "There is no silicon channel, gate metal or fixed charge, and the layer was put at the interface by hand. The potentials have no explicit long-range electrostatics. PET-MAD's energies favour large dipoles more than r²SCAN's do, so it probably exaggerates differences between layers. The slab's free faces can set its gap. The melt's height is fixed by an assumed volume for each oxide, which the added thickness mostly repeats.", "note": "This is one small glass. Its step scatters from glass to glass by 0.6 to 1.2 V, depending on the layer, so only the mean of many is a prediction. A state's shares are of its weight inside VASP's PAW spheres, and another division would give other shares.", "zero_of_the_shifts": "The blank only adds HfO₂ to HfO₂, which should shift nothing, yet its vacuum step lies 0.26 ± 0.05 V from that of the stack with no layer, for an unknown cause. So the zero of these shifts is unsure by about that much, and those from the blank were mostly more negative than the measured ones.", "threshold_shift_of_all_cells_V": {"mean": 0.029, "standard_error": 0.077, "cells": 128, "mean_from_the_stack_with_no_layer": 0.294}, "r2SCAN": {"vacuum_step_hafnia_less_silica_eV": 0.7, "slab_gap_eV": 2.947, "highest_filled_state_shares": {"O": 0.95, "Si": 0.0, "Hf": 0.05, "Yb": 0.0, "Ga": 0.0}, "lowest_empty_state_shares": {"O": 0.45, "Si": 0.09, "Hf": 0.04, "Yb": 0.02, "Ga": 0.4}, "threshold_shift_V": -2.224, "largest_force_left_eV_per_angstrom": 0.103, "dopants": {"Ga": {"effective_coordination_number": 4.03, "oxygen_bond_angstrom": 1.874, "share_of_its_oxygens_on_Si": 0.31, "share_of_its_oxygens_on_Hf": 0.62}, "Yb": {"effective_coordination_number": 5.98, "oxygen_bond_angstrom": 2.238, "share_of_its_oxygens_on_Si": 0.29, "share_of_its_oxygens_on_Hf": 0.71}}, "Si_O_Si_bridges": 43, "oxygens_on_one_Si": 10, "O_O_bonds": 0}, "structure_from_the_learned_potentials": {"cell_angstrom": [10.5, 10.5, 29.0], "elements": "O Si Si O O O Si O O O O Si O Si Si O Si Si O O O Si Si O O O O O O O O O Si O O O Si Si O O O Si O O O O Si O Si O Si O O O O Si O O Si Si O O Si Si O O Si O Si O O O Hf O O Hf O O Hf O O O Hf Hf Hf O O Hf O O Hf O O Hf O O O Hf O O O O O O Hf Hf O O O O O O O O O O O Hf Hf O O O O O O Hf Hf O O Hf O O Hf Hf Hf O O O O Hf O Hf Hf Hf O Yb Yb Yb Ga O Ga O Ga O O O O O O O Yb O Ga O", "tags": "11011110011110101111101110110111100101000000001100000110011111001001000012212211222112212211122211111112211121121222122111212212221122222111122111111111111111111111", "positions_angstrom": [[1.605, 2.501, 9.536], [2.185, 8.451, 9.38], [0.545, 3.571, 8.914], [1.251, 2.727, 16.814], [0.197, 4.622, 10.06], [0.125, 5.667, 15.287], [7.667, 2.894, 10.852], [4.433, 6.752, 5.327], [5.133, 9.379, 5.823], [8.067, 9.72, 10.352], [4.85, 5.474, 9.533], [9.508, 5.309, 10.898], [2.956, 0.784, 14.366], [8.955, 9.348, 6.964], [5.335, 8.477, 11.812], [5.259, 4.156, 5.383], [0.427, 9.584, 11.613], [8.176, 9.426, 11.944], [2.298, 1.814, 11.958], [4.085, 1.487, 9.967], [4.994, 4.712, 13.28], [8.358, 6.497, 8.218], [1.806, 1.184, 13.341], [8.725, 3.956, 11.422], [6.749, 2.206, 11.996], [4.256, 7.725, 7.765], [8.76, 6.316, 9.797], [9.923, 6.134, 12.18], [6.817, 6.023, 8.141], [4.561, 8.843, 13.16], [9.641, 8.773, 12.233], [8.236, 0.279, 12.836], [4.587, 0.018, 9.432], [9.848, 2.943, 7.94], [9.446, 10.3, 8.178], [5.334, 9.619, 10.613], [4.066, 5.213, 5.761], [2.882, 2.45, 10.586], [5.896, 3.523, 7.794], [5.955, 1.586, 5.868], [10.474, 4.151, 5.651], [6.244, 3.152, 6.248], [1.408, 8.662, 8.001], [2.59, 8.597, 5.76], [10.284, 9.016, 6.038], [8.441, 7.936, 7.538], [7.098, 1.322, 13.35], [10.391, 0.278, 10.638], [6.064, 0.06, 6.482], [7.864, 3.404, 6.061], [1.165, 8.214, 6.468], [2.559, 4.74, 5.314], [1.379, 4.453, 7.817], [8.328, 1.769, 9.871], [3.424, 3.914, 10.958], [1.242, 4.994, 6.265], [0.971, 6.608, 6.297], [2.674, 6.878, 9.476], [0.247, 1.982, 15.745], [9.065, 0.318, 9.674], [5.965, 0.458, 14.054], [6.656, 3.958, 10.145], [9.262, 3.897, 6.726], [3.867, 6.323, 8.554], [3.224, 9.67, 9.295], [5.434, 0.229, 7.982], [4.122, 8.143, 6.166], [1.316, 8.579, 10.735], [6.134, 4.733, 8.855], [9.126, 5.378, 7.367], [7.634, 10.082, 6.325], [3.843, 5.244, 7.36], [1.951, 5.636, 19.459], [5.555, 7.762, 21.87], [5.554, 10.485, 21.676], [0.694, 9.464, 17.361], [9.055, 7.761, 21.868], [7.307, 5.275, 23.631], [9.285, 6.423, 14.069], [4.394, 9.498, 15.81], [9.057, 10.485, 21.677], [0.304, 2.834, 23.681], [9.055, 3.982, 23.258], [9.146, 7.604, 19.415], [7.554, 2.662, 16.76], [3.804, 5.276, 23.631], [9.053, 2.511, 21.868], [4.628, 4.162, 17.512], [3.804, 8.084, 23.683], [7.304, 2.834, 23.686], [9.116, 0.817, 19.496], [6.361, 0.889, 17.074], [6.654, 8.214, 17.649], [9.056, 9.231, 23.26], [0.305, 8.084, 23.682], [0.306, 0.026, 23.633], [5.621, 3.405, 15.756], [2.724, 9.837, 19.714], [1.471, 8.529, 18.978], [7.189, 1.048, 20.018], [7.305, 7.125, 20.043], [9.113, 6.656, 17.75], [0.487, 1.316, 19.995], [0.304, 5.276, 23.631], [2.056, 3.981, 23.258], [7.235, 6.579, 16.704], [3.71, 6.755, 19.954], [4.913, 6.984, 11.43], [7.305, 0.024, 23.633], [5.56, 5.926, 17.94], [8.883, 2.196, 18.19], [9.057, 5.235, 21.674], [3.406, 5.062, 16.062], [2.056, 10.484, 21.676], [5.556, 5.236, 21.675], [5.556, 2.511, 21.87], [4.589, 9.426, 19.165], [5.556, 3.982, 23.258], [7.304, 6.647, 22.157], [2.03, 0.302, 18.061], [9.463, 2.935, 15.855], [9.432, 9.501, 18.63], [2.056, 2.51, 21.868], [3.613, 1.319, 19.958], [3.805, 2.835, 23.684], [3.805, 1.395, 22.159], [5.494, 7.559, 19.201], [7.306, 8.083, 23.685], [2.054, 5.235, 21.675], [2.055, 9.231, 23.259], [0.706, 2.027, 14.148], [8.186, 7.744, 15.145], [0.304, 6.646, 22.157], [5.556, 9.232, 23.26], [0.304, 1.396, 22.158], [2.054, 7.762, 21.866], [3.805, 0.025, 23.634], [7.866, 4.637, 16.868], [0.197, 6.58, 20.093], [2.027, 2.407, 18.712], [5.755, 6.746, 15.206], [7.304, 1.396, 22.159], [3.804, 6.647, 22.157], [5.49, 1.249, 18.89], [6.934, 8.486, 12.389], [4.601, 1.132, 15.719], [6.143, 8.85, 14.83], [10.157, 4.559, 17.287], [4.27, 5.852, 14.655], [7.506, 2.452, 14.413], [1.801, 6.358, 15.842], [2.784, 6.84, 14.258], [6.512, 4.056, 14.238], [0.755, 3.956, 19.135], [3.265, 4.088, 18.985], [1.408, 8.303, 15.944], [0.021, 0.436, 16.155], [1.414, 5.973, 17.596], [7.848, 5.206, 14.013], [1.27, 10.142, 12.889], [2.862, 9.025, 14.476], [3.918, 2.102, 17.518], [4.528, 5.206, 11.543], [6.163, 3.086, 18.43]]}, "structure_after_r2SCAN": {"cell_angstrom": [10.5, 10.5, 29.0], "elements": "O Si Si O O O Si O O O O Si O Si Si O Si Si O O O Si Si O O O O O O O O O Si O O O Si Si O O O Si O O O O Si O Si O Si O O O O Si O O Si Si O O Si Si O O Si O Si O O O Hf O O Hf O O Hf O O O Hf Hf Hf O O Hf O O Hf O O Hf O O O Hf O O O O O O Hf Hf O O O O O O O O O O O Hf Hf O O O O O O Hf Hf O O Hf O O Hf Hf Hf O O O O Hf O Hf Hf Hf O Yb Yb Yb Ga O Ga O Ga O O O O O O O Yb O Ga O", "tags": "11011110011110101111101110110111100101000000001100000110011111001001000012212211222112212211122211111112211121121222122111212212221122222111122111111111111111111111", "positions_angstrom": [[1.612, 2.49, 9.47], [2.186, 8.464, 9.391], [0.545, 3.571, 8.914], [1.182, 3.026, 16.674], [0.215, 4.623, 10.051], [0.007, 5.864, 15.158], [7.701, 2.926, 10.836], [4.433, 6.752, 5.327], [5.133, 9.379, 5.823], [8.081, 9.785, 10.368], [4.876, 5.516, 9.531], [9.54, 5.333, 10.895], [2.896, 0.986, 14.291], [8.955, 9.348, 6.964], [5.331, 8.586, 11.838], [5.259, 4.156, 5.383], [0.418, 9.634, 11.612], [8.147, 9.495, 11.968], [2.294, 1.9, 11.873], [4.076, 1.543, 9.892], [4.915, 4.892, 13.207], [8.358, 6.497, 8.218], [1.746, 1.356, 13.261], [8.764, 3.974, 11.419], [6.737, 2.205, 11.908], [4.256, 7.725, 7.765], [8.776, 6.319, 9.783], [10.004, 6.214, 12.111], [6.817, 6.023, 8.141], [4.586, 8.999, 13.18], [9.628, 8.844, 12.268], [8.179, 0.333, 12.882], [4.587, 0.058, 9.434], [9.848, 2.943, 7.94], [9.446, 10.3, 8.178], [5.353, 9.745, 10.64], [4.066, 5.213, 5.761], [2.89, 2.515, 10.511], [5.896, 3.523, 7.794], [5.955, 1.586, 5.868], [10.474, 4.151, 5.651], [6.244, 3.152, 6.248], [1.408, 8.662, 8.001], [2.59, 8.597, 5.76], [10.284, 9.016, 6.038], [8.441, 7.936, 7.538], [7.052, 1.437, 13.331], [10.405, 0.316, 10.616], [6.064, 0.06, 6.482], [7.864, 3.404, 6.061], [1.165, 8.214, 6.468], [2.559, 4.74, 5.314], [1.379, 4.453, 7.817], [8.37, 1.818, 9.836], [3.404, 3.996, 10.848], [1.242, 4.994, 6.265], [0.971, 6.608, 6.297], [2.656, 6.876, 9.457], [0.193, 2.26, 15.604], [9.076, 0.356, 9.665], [5.913, 0.627, 14.085], [6.716, 3.983, 10.108], [9.262, 3.897, 6.726], [3.867, 6.323, 8.554], [3.249, 9.661, 9.301], [5.434, 0.229, 7.982], [4.122, 8.143, 6.166], [1.322, 8.622, 10.75], [6.134, 4.733, 8.855], [9.126, 5.378, 7.367], [7.634, 10.082, 6.325], [3.843, 5.244, 7.36], [1.895, 5.981, 19.269], [5.492, 8.194, 21.643], [5.491, 10.917, 21.45], [0.684, 9.757, 17.206], [8.991, 8.193, 21.642], [7.243, 5.707, 23.404], [9.215, 6.629, 13.923], [4.225, 9.768, 15.803], [8.994, 10.917, 21.45], [0.241, 3.267, 23.454], [8.992, 4.414, 23.031], [9.09, 7.924, 19.259], [7.48, 2.866, 16.621], [3.741, 5.708, 23.405], [8.99, 2.943, 21.642], [4.604, 4.443, 17.402], [3.741, 8.516, 23.456], [7.241, 3.266, 23.46], [9.073, 1.125, 19.306], [6.287, 1.13, 16.96], [6.46, 8.525, 17.3], [8.993, 9.664, 23.033], [0.242, 8.516, 23.456], [0.242, 0.458, 23.407], [5.527, 3.604, 15.624], [2.692, 10.168, 19.549], [1.533, 8.824, 18.756], [7.164, 1.391, 19.82], [7.212, 7.601, 19.821], [8.968, 6.838, 17.687], [0.407, 1.688, 19.798], [0.24, 5.708, 23.405], [1.992, 4.414, 23.031], [7.195, 6.769, 16.589], [3.651, 7.176, 19.73], [4.785, 7.156, 11.352], [7.241, 0.456, 23.407], [5.553, 6.202, 17.842], [8.855, 2.548, 18.039], [8.993, 5.667, 21.447], [3.349, 5.329, 15.991], [1.992, 10.916, 21.45], [5.492, 5.668, 21.448], [5.492, 2.943, 21.644], [4.577, 9.837, 18.97], [5.492, 4.414, 23.031], [7.241, 7.079, 21.931], [1.963, 0.639, 17.939], [9.391, 3.177, 15.706], [9.437, 9.785, 18.457], [1.992, 2.942, 21.642], [3.546, 1.675, 19.79], [3.742, 3.267, 23.457], [3.741, 1.827, 21.933], [5.409, 7.924, 18.97], [7.242, 8.516, 23.458], [1.991, 5.668, 21.448], [1.992, 9.664, 23.032], [0.659, 2.272, 13.999], [8.145, 7.891, 15.072], [0.241, 7.078, 21.93], [5.492, 9.664, 23.033], [0.24, 1.828, 21.932], [1.991, 8.194, 21.64], [3.742, 0.458, 23.408], [7.741, 4.85, 16.565], [0.173, 6.983, 19.895], [1.979, 2.744, 18.569], [5.704, 6.944, 15.099], [7.241, 1.828, 21.933], [3.741, 7.079, 21.93], [5.429, 1.521, 18.792], [6.938, 8.496, 12.317], [4.488, 1.402, 15.65], [6.067, 9.105, 15.083], [10.053, 4.786, 17.188], [4.199, 6.079, 14.552], [7.449, 2.647, 14.31], [1.69, 6.598, 15.689], [2.698, 7.047, 14.114], [6.483, 4.299, 14.17], [0.717, 4.291, 19.001], [3.215, 4.448, 18.828], [1.308, 8.558, 15.777], [-0.014, 0.711, 16.012], [1.272, 6.254, 17.431], [7.775, 5.431, 13.704], [1.232, 10.283, 12.863], [2.825, 9.231, 14.363], [3.854, 2.424, 17.408], [4.409, 5.366, 11.507], [6.13, 3.35, 18.257]]}, "run_times": ["melt and quench of 2 cells with the learned potential PET-MAD, 64 runs (164 atoms): 2,583 to 5,877 s each on 4 vCPUs (AMD EPYC, Intel Xeon).", "r²SCAN relaxation in VASP, 128 runs (164 atoms): 961 to 6,635 s each on 16 vCPUs (AMD EPYC, Intel Xeon).", "HSE06 single point in VASP, 4 runs (164 atoms): 1,147 to 1,885 s each on 16 vCPUs (AMD EPYC, Intel Xeon)."]}